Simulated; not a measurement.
{"formula": "Y2Mn3FeGe4", "space_group": "P-4m2", "property": "magnetic ground state among collinear orders", "method": {"name": "r²SCAN", "program": "dft", "known_error": "On metals of V to Ni other than oxides and halides in our tests, it told rightly whether a magnet has a net moment or is an antiferromagnet in 82 of 96, made strong magnets' net moments 14% too large on average, and gave moments to 13 of 22 that have no magnetic order. Its competing phases and elements may have used one too. Put on one zero, their energies agreed within 0.13 meV per atom in nine of ten, but about one magnetic run in fifty ended in another state."}, "notes": ["The moments are spins alone, and a site's is that within a sphere whose radius is about 0.4 of its atom's shortest bond.", "A label such as Mn1 counts that element's sites, in the structure's order.", "The polarisation is averaged over about 0.1 eV.", "Moments that are too large can reverse the polarisation's sign, as they do in iron.", "r²SCAN puts the magnetic metals Cr, Fe and Co too low in energy beside many of their compounds, so one that has been made can seem unstable, most of all where that element is among its competing phases.", "In our tests r²SCAN made most magnetic metals' net moments too large, a few by over half. A weak moment can be several times too large, and even a large one may not be real."], "caution": "Some of these results are doubtful; see the notes after them.", "values": {"magnetic_order": "ferrimagnetic", "kind_of_order_is_decided_in_this_method": true, "net_moment_μB_per_formula_unit": 5.67, "magnetisation_T": 0.37, "site_moments_μB": {"Y": -0.04, "Mn1": 3.53, "Mn2": -3.56, "Mn3": 3.34, "Fe": 2.68, "Ge1": -0.08}, "spin_polarisation_at_fermi_level_percent": 12, "list_of_orders": [{"order": "the ground state's order (spins opposed in all of the Mn1–Mn2 pairs at 2.85 Å, none of the Fe–Mn1 pairs at 5.49 Å and all of the Mn2–Mn3 pairs at 5.49 Å)", "energy_meV_per_magnetic_atom": -32}, {"order": "spins opposed in all of the Mn1–Mn2 pairs at 2.85 Å, half of the Fe–Mn1 pairs at 5.49 Å and half of the Mn2–Mn3 pairs at 5.49 Å", "energy_meV_per_magnetic_atom": -11.3}, {"order": "spins opposed in all of the Mn1–Mn2 pairs at 2.85 Å, all of the Fe–Mn1 pairs at 5.49 Å and none of the Mn2–Mn3 pairs at 5.49 Å", "energy_meV_per_magnetic_atom": -1.5}, {"order": "parallel spins", "energy_meV_per_magnetic_atom": 0}, {"order": "Fe opposed to Mn (spins opposed in none of the Mn1–Mn2 pairs at 2.85 Å, all of the Fe–Mn1 pairs at 5.49 Å and none of the Mn2–Mn3 pairs at 5.49 Å)", "energy_meV_per_magnetic_atom": 62}]}, "structure": {"cell": {"a": 4.03, "c": 10.865}, "sites": [["Y", "2g", 0, 0.5, 0.2551], ["Mn", "1a", 0, 0, 0], ["Mn", "1b", 0.5, 0.5, 0], ["Mn", "1c", 0.5, 0.5, 0.5], ["Fe", "1d", 0, 0, 0.5], ["Ge", "2g", 0, 0.5, 0.6309], ["Ge", "2g", 0, 0.5, 0.8615]], "relaxed_in": "r²SCAN", "starting_structure": "a guess, made by putting other elements into another crystal's structure, and relaxing or resizing it with learned potentials"}, "ground_state": {"method": "r²SCAN", "program": "dft", "energy_above_hull_meV_per_atom": 2}, "notes_on_the_results": {"notes": ["By their coarse meshes of k-points, the list's energies can be several meV off.", "Spins are opposed in all of the Mn1–Mn2 pairs at 2.85 Å and in none of the Fe–Fe pairs at 4.03 Å.", "This is the lowest state found from 25 collinear starts. The list's distances and energies, per Mn or Fe atom, are from rougher runs with fewer k-points, on the structure relaxed from parallel spins. With the two compared states relaxed and with the full k-points, this state lies 39 meV per Mn or Fe atom below parallel spins. The list leaves out further states, from +2.6 up."]}}